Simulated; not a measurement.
{"formula": "MgGaO(BO3)", "space_group": "Pnma", "property": "relaxed structure and formation energy", "method": {"name": "r²SCAN", "program": "dft", "known_error": "On oxides and halides in our tests, it missed measured formation enthalpies by 0.07 eV per atom and volumes by 1% on average. Its competing phases and elements may have used any of our builds. Put on one zero, their energies agreed within 0.13 meV per atom in nine of ten, but about one magnetic run in fifty ended in another state."}, "notes": ["A learned potential took the relaxation's first steps, and DFT finished it. No distortion of lower symmetry was looked for, except any that an order of spins or orbitals brings, so the crystal may be unstable against one.", "The hull is built from a list of measured and predicted phases of these elements, in the same method. Most of those were relaxed by a learned potential and then loosely by DFT, which in a few left the potential's cell as it was.", "A label such as O1 counts that element's sites, in the structure's order.", "Our list of phases has no other structure of this formula, so none was compared.", "The relaxed crystal is itself among the listed phases, one from the Materials Project.", "The gap in r²SCAN is typically 20 to 30% too narrow, by our tests."], "structure": {"cell": {"a": 9.219, "b": 3.061, "c": 9.305}, "sites": [["Mg", "4c", 0.1035, 0.25, 0.1851], ["Ga", "4c", 0.1155, 0.25, 0.5677], ["B", "4c", 0.1657, 0.25, 0.8703], ["O", "4c", 0.008, 0.25, 0.3849], ["O", "4c", 0.0214, 0.25, 0.8706], ["O", "4c", 0.244, 0.25, -0.0002], ["O", "4c", 0.2419, 0.25, 0.7401]], "relaxed_in": "r²SCAN", "before_relaxation": {"source": "a calculated one from the Materials Project", "space_group": "Pnma", "cell": {"a": 9.316, "b": 3.114, "c": 9.4}, "sites": [["Mg", "4c", 0.1039, 0.25, 0.1873], ["Ga", "4c", 0.1154, 0.25, 0.5702], ["B", "4c", 0.1637, 0.25, 0.8729], ["O", "4c", 0.008, 0.25, 0.3856], ["O", "4c", 0.02, 0.25, 0.8708], ["O", "4c", 0.2408, 0.25, 0.0031], ["O", "4c", 0.2416, 0.25, 0.744]]}}, "values": {"formation_energy_eV_per_atom": -2.58, "energy_above_hull_meV_per_atom": 0, "cohesive_energy_eV_per_atom": 5.74, "band_gap_eV": 4.13, "gap_is_direct": false, "least_direct_gap_eV": 4.14, "density_g_per_cm3": 4.27, "volume_Å3_per_atom": 9.38, "magnetic_order": "none", "dimensions_of_bonding": 3, "is_polar": false, "nearest_neighbours_Å": {"B–O": 1.33, "Ga–O": 1.96, "Mg–O": 1.98}, "neighbours": {"Mg": "6 O at 1.98 to 2.16 Å [MgO₆ octahedron, angles 78 to 101°]", "Ga": "6 O at 1.96 to 2.10 Å [GaO₆ octahedron, angles 82 to 103°]", "B": "3 O (1 at 1.33 and 2 at 1.40 Å)", "O1": "3 Ga (2 at 1.96 and 1 at 1.97 Å) and 1 Mg at 2.06 Å", "O2": "1 B at 1.33 Å and 2 Mg at 1.98 Å", "O3": "1 B at 1.40 Å, 2 Ga at 2.10 Å and 1 Mg at 2.16 Å", "O4": "1 B at 1.40 Å, 1 Ga at 1.98 Å and 2 Mg at 2.15 Å"}, "shortest_distances_of_other_pairs_Å": {"Ga–Ga": 2.91, "Mg–Mg": 3.06, "Mg–Ga": 3.2}, "lowest_mixture_of_other_formulas": [{"formula": "Mg2B2O5", "space_group": "P2_1/c", "share_of_atoms": 0.643, "formation_energy_eV_per_atom": -2.85, "structure_is_from": "the Materials Project"}, {"formula": "Ga2O3", "space_group": "C2/m", "share_of_atoms": 0.357, "formation_energy_eV_per_atom": -2.087, "structure_is_from": "the Materials Project"}], "energy_above_that_mixture_meV_per_atom": -3}, "notes_on_the_results": {"notes": ["Through its 6 O, Mg shares edges with 2 Mg and 2 Ga, and corners with 3 Ga and 5 B. Through its 6 O, Ga shares edges with 2 Mg and 4 Ga, and corners with 3 Mg and 3 B. Through its 3 O, B shares corners with 5 Mg and 3 Ga.", "The formation energy is relative to hcp Mg, α-Ga, α-rhombohedral B and O₂ molecules.", "No moments survive from a start with parallel spins.", "The band gap is indirect, from the zone-boundary point k = (0.5, 0, 0) to Γ. The least direct gap lies at Γ. Here k is in the reciprocal axes of the conventional cell."]}, "run_times": {"relaxation_and_ground_state": ["The learned potential PET-MAD, first guess at the structure, which DFT may not use (28 atoms): 12 s on 4 vCPUs (Intel Xeon).", "r²SCAN single point (28 atoms, 32 k-points, spin-polarised): 15 s on 4 vCPUs (AMD EPYC 9R45).", "r²SCAN single point (28 atoms, 144 k-points): 8 s on 16 vCPUs (AMD EPYC).", "r²SCAN relaxation (28 atoms, 32 k-points, 5 steps): 17 s on 4 vCPUs (Intel Xeon 6975P-C).", "r²SCAN single point with band energies, 2 runs (28 atoms, 32 k-points): 9 s (bands at 8 k-points) and 33 s (bands at 66 k-points) on 4 vCPUs.", "Together these used 7.9 vCPU-minutes."]}}